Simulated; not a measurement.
{"formula": "Sc6Pt5Zn", "space_group": "Immm", "property": "relaxed structure and formation energy", "method": {"name": "r²SCAN", "program": "our DFT code", "known_error": "On alloys and other crystals with few anions or none in our tests, it missed measured formation enthalpies by 0.05 eV per atom and volumes by 1.5% on average. Its competing phases and elements may have used any of our builds. Put on one zero, their energies agreed within 0.13 meV per atom in nine of ten, but about one magnetic run in fifty ended in another state."}, "notes": ["A learned potential took the relaxation's first steps, and DFT finished it. No distortion of lower symmetry was looked for, except any that an order of spins or orbitals brings, so the crystal may be unstable against one.", "The values with spin–orbit coupling rest on a further run, with no atom moved. All the others leave it out. In our tests on six compounds, our DFT code and VASP differed by 0.01 eV per atom on average in the coupling's effect on the formation energy.", "The hull is built from a list of measured and predicted phases of these elements, in the same method. Most of those were relaxed by a learned potential and then loosely by DFT, which in a few left the potential's cell as it was.", "In our tests the cohesive energies of 22 transition metals missed by 0.4 eV per atom on average, and a compound carries its elements' errors in proportion.", "The states at the Fermi level are averaged over about 0.1 eV.", "A label such as Sc1 counts that element's sites, in the structure's order.", "The formation energy is relative to hcp Sc (ferromagnetic in r²SCAN, unlike the real metal; the moments lower that metal by about 40 meV per Sc atom), fcc Pt and hcp Zn.", "Our list of phases has no other structure of this formula, so none was compared."], "values": {"formation_energy_eV_per_atom": -1.175, "energy_above_hull_meV_per_atom": 6, "cohesive_energy_eV_per_atom": 5.68, "band_gap_eV": 0.0, "states_at_fermi_level_per_eV_per_atom": 0.57, "unenhanced_sommerfeld_coefficient_mJ_per_K2_per_mol_of_atoms": 1.33, "density_g_per_cm3": 10.18, "volume_Å3_per_atom": 17.81, "magnetic_order": "none", "formation_energy_with_spin_orbit_eV_per_atom": -1.156, "band_gap_with_spin_orbit_eV": 0.0, "states_at_fermi_level_with_spin_orbit_per_eV_per_atom": 0.52, "dimensions_of_bonding": 3, "is_polar": false, "nearest_neighbours_Å": {"Sc–Pt": 2.76, "Sc–Zn": 2.87}, "neighbours": {"Sc1": "6 Pt (2 at 2.76, 2 at 2.81 and 2 at 2.93 Å), 2 Zn at 2.87 Å and 6 Sc (1 at 3.21, 4 at 3.30 and 1 at 3.38 Å)", "Sc2": "7 Pt at 2.76 to 2.96 Å, 1 Zn at 2.88 Å and 6 Sc at 3.25 to 3.34 Å", "Pt1": "8 Sc (4 at 2.81 and 4 at 2.86 Å) and 2 Zn at 3.30 Å", "Pt2": "8 Sc (2 at 2.76, 4 at 2.83 and 2 at 2.93 Å) and 6 Pt (4 at 3.31 and 2 at 3.38 Å)", "Pt3": "8 Sc (2 at 2.76, 4 at 2.86 and 2 at 2.96 Å), 2 Zn at 3.18 Å and 4 Pt at 3.31 Å", "Zn": "8 Sc (4 at 2.87 and 4 at 2.88 Å) and 6 Pt (4 at 3.18 and 2 at 3.30 Å)"}, "lowest_mixture_of_other_formulas": [{"formula": "ScPt", "space_group": "Cmcm", "share_of_atoms": 0.5, "formation_energy_eV_per_atom": -1.32, "structure_is_from": "OQMD"}, {"formula": "Sc3Pt2Zn", "space_group": "P-3m1", "share_of_atoms": 0.5, "formation_energy_eV_per_atom": -1.042, "structure_is_by_analogy": true}], "energy_above_that_mixture_meV_per_atom": 6}, "structure": {"cell": {"a": 4.627, "b": 6.591, "c": 14.019}, "sites": [["Sc", "4g", 0, 0.2432, 0], ["Sc", "8l", 0, 0.2535, 0.3323], ["Pt", "2b", 0, 0.5, 0.5], ["Pt", "4i", 0, 0, 0.1753], ["Pt", "4j", 0.5, 0, 0.3445], ["Zn", "2c", 0.5, 0.5, 0]], "relaxed_in": "r²SCAN", "before_relaxation": {"source": "a calculated one from the Alexandria database", "space_group": "Immm", "cell": {"a": 4.685, "b": 6.554, "c": 14.13}, "sites": [["Sc", "4g", 0, 0.2438, 0], ["Sc", "8l", 0, 0.2532, 0.3324], ["Pt", "2b", 0, 0.5, 0.5], ["Pt", "4i", 0, 0, 0.1725], ["Pt", "4j", 0.5, 0, 0.3424], ["Zn", "2c", 0.5, 0.5, 0]]}}, "notes_on_the_results": {"notes": ["The ScPt in the mixture lies 15 meV per atom below a measured form, which is in space group Pm-3m (COD 1523662).", "The relaxed crystal is itself among the listed phases, one from Alexandria.", "No lower state came from starting with parallel or opposed spins."]}, "run_times": {"relaxation_and_ground_state": ["The learned potential PET-MAD, first guess at the structure, which DFT may not use (12 atoms): 15 s on 4 vCPUs (AMD EPYC).", "Our DFT code, r²SCAN single point, 7 runs (12 atoms): from 13 s (144 k-points, light settings) to 21 s (144 k-points, spin-polarised, light settings) on 4 vCPUs (AMD EPYC), summing to 2.1 min.", "Our DFT code, r²SCAN single point, 5 runs: from 10 s (12 atoms, 432 k-points) to 29 s (24 atoms, 120 k-points, spin-polarised, light settings) on 16 vCPUs (AMD EPYC), summing to 81 s.", "Our DFT code, r²SCAN relaxation (12 atoms, 200 k-points, 5 steps): 12 s on 16 vCPUs (AMD EPYC).", "Our DFT code, r²SCAN single point with band energies (12 atoms, 192 k-points, bands at 175 k-points): 8 s on 16 vCPUs (AMD EPYC).", "Our DFT code, r²SCAN single point with density of states (12 atoms, 135 k-points, 1,080-point k-mesh for the density of states): 12 s on 16 vCPUs (AMD EPYC).", "Our DFT code, r²SCAN+SOC single point with density of states (12 atoms, 135 k-points, 1,080-point k-mesh for the density of states): 43 s on 16 vCPUs (AMD EPYC).", "Together these used 51 vCPU-minutes."]}}